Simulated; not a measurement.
{"formula": "Nb3B4", "space_group": "Immm", "property": "surface energy and work function", "of": {"face": "(1 0 1)", "termination": "B, with Nb at 0.37 Å and B at 0.93 Å beneath it as cut"}, "method": {"name": "r²SCAN on a slab", "program": "dft", "known_error": "In our r²SCAN tests, work functions were 0.2 eV too low on average and up to 0.7 (37 faces of 16 crystals), and five elements' mean surface energies within 21% of measurement; compounds' are untested."}, "notes": ["The surface stress is rough: in our test on one face of a metal, it went from 0.8 to 1.9 N/m with the mesh and the thickness.", "The slab is bare and stoichiometric. A learned potential (PET-OMat) chose its cut and starting positions, from which r²SCAN relaxed it. A reconstruction may have been missed, and no other thickness was tried."], "values": {"surface_energy_J_per_m2": 3.41, "work_function_eV": 4.26, "tensile_surface_stress_averaged_over_directions_N_per_m": 3.0, "outer_atoms_move_out_from_slab_middle_A": {"B": -0.15}}, "measured": ["Measured on Nb3B4 (Immm): work function 3.89 eV (298 K).", "Measured on Nb3B4 (Immm): work function 3.88 eV (extrapolated to 0 K from linear high-temperature dependence)."], "structure": {"cell": {"a": 3.145, "b": 3.304, "c": 14.088}, "sites": [["Nb", "2a", 0, 0, 0], ["Nb", "4j", 0.5, 0, 0.185], ["B", "4i", 0, 0, 0.4359], ["B", "4j", 0.5, 0, 0.3675]], "relaxed_in": "r²SCAN", "starting_structure": "a calculated one from the Materials Project", "slab": {"atoms": 28, "thickness_A": 12.3, "surface_cell": {"a": 3.3, "b": 7.4, "gamma": 102.9}}}, "ground_state": {"method": "r²SCAN", "program": "dft", "energy_above_hull_meV_per_atom": 0, "magnetic_order": "none"}, "notes_on_the_results": {"notes": ["The cut breaks 33.5 Nb–B (2.40 to 2.45 Å), 29.4 Nb–Nb (2.93 to 3.14 Å) and 12.6 B–B (1.81 to 1.84 Å) bonds per nm², for the two new faces together."]}, "run_times": {"this_property": ["The learned potential PET-OMat, first guess at the structure, which DFT may not use (7 atoms): 9 s on 4 vCPUs (Intel Xeon).", "The learned potential PET-OMat, screening and relaxations of candidate slabs, 3 runs (at most 112 atoms): from 42 s (1 face) to 2.0 min (14 faces) on 16 vCPUs (AMD EPYC), summing to 3.7 min.", "r²SCAN relaxation in a fixed cell, 5 runs (cell with vacuum): from 41 s (14 atoms, 132 k-points, 5 steps) to 7.7 min (56 atoms, 36 k-points, 7 steps) on 16 vCPUs (AMD EPYC), summing to 20 min.", "r²SCAN single point, 9 runs: from 12 s (14 atoms, 306 k-points, cell with vacuum) to 3.9 min (56 atoms, 72 k-points, cell with vacuum) on 16 vCPUs, summing to 9.0 min.", "Together these used 8.8 vCPU-hours.", "These runs were for 5 cuts of its faces together."]}}